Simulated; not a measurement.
{"formula": "YFeCoP2", "space_group": "I-4m2", "property": "altermagnetism and spin splitting", "method": {"name": "r²SCAN", "program": "dft", "known_error": "Its classing of a given order agreed with a second analysis for all 137 antiferromagnets in our tests, so it is as sure as the calculated order and structure."}, "notes": ["The remaining notes are on the crystal's structure and ground state.", "r²SCAN puts the magnetic metals Cr, Fe and Co too low in energy beside many of their compounds, so one that has been made can seem unstable, most of all where that element is among its competing phases.", "r²SCAN can give a metal moments that are too large, or that the real one lacks, and can choose the wrong order."], "structure": {"cell": {"a": 3.843, "c": 9.416}, "sites": [["Y", "2a", 0, 0, 0], ["Fe", "2c", 0, 0.5, 0.25], ["Co", "2d", 0, 0.5, 0.75], ["P", "4e", 0, 0, 0.3675]], "relaxed_in": "r²SCAN", "starting_structure": "a calculated one from the Open Quantum Materials Database"}, "values": {"is_altermagnet": false, "largest_spin_moment_within_a_sphere_μB": 1.53}, "ground_state": {"method": "r²SCAN", "program": "dft", "energy_above_hull_meV_per_atom": 64, "magnetic_order": "antiferromagnetic"}, "notes_on_the_results": {"notes": ["In the calculated order, spins are opposed in all of the Fe–Fe pairs at 3.84 Å and in 1/3 at 5.44 Å. The real crystal's pattern can be another.", "It isn't an altermagnet, since a translation takes one spin's atoms to the other's, which makes the two spins' bands the same at every k-point. None of the orders that were searched is one."]}}